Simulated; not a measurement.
{"formula": "Y3ScIn4", "space_group": "P4/mmm", "property": "orbital make-up of the electronic states", "method": {"name": "r²SCAN, with Löwdin's projections of the states", "program": "our DFT code", "known_error": "In our tests on 61 crystals, our DFT code and VASP agreed within 0.05 eV on a centre and 1 point on a share nine times in ten, but another choice of orbitals often changes a share by 10 to 60% of itself, and typically moves a centre by 0.1 eV, or by 0.3 for an early metal's d and 0.7 for a metal's p."}, "notes": ["Our DFT code projects the states on free atoms' orbitals, made orthogonal by Löwdin's method, and our own script averages over energy, so counts and shares are approximate.", "A shell's centre is the mean energy of the middle 80% of its filled states, over all its element's atoms, and its marks are the means around their 10% and 90% points. Its count includes its share of the bonds, so a formally empty shell has one too.", "Energies are from the Fermi level, and states are counted down to −17 eV. A shell may have gaps between its marks, so its centre is a mean and needn't be a level. Weight in a distant band can pull a mark far out, and the centre too.", "Densities of states are of both spins, and are converged to about 5%, except beside narrow peaks and in dips. Those at the Fermi level are averaged over about 0.1 eV, so beside a steep edge they take in its tail.", "The rest of the states lies in shells that aren't named, such as most elements' outer s, or in no orbital, as between the atoms. Most metals' empty p shells aren't projected on, so their neighbours' counts and shares take in part of that weight.", "The d shells of Y and Sc are wide enough to take in part of the neighbours' states, so their weight in the filled states and at the Fermi level can be too high.", "These states are calculated without spin–orbit coupling, which would split In 5p.", "The remaining notes are on the crystal's structure and ground state.", "Another structure of this formula, one from Alexandria in space group P4/mmm too, with much the same sites, lies 6 meV per atom below the crystal."], "caution": "The crystal's structure or ground state is in some doubt; see the notes after the results.", "structure": {"cell": {"a": 3.666, "c": 15.133}, "sites": [["Y", "1a", 0, 0, 0], ["Y", "2g", 0, 0, 0.2595], ["Sc", "1b", 0, 0, 0.5], ["In", "2h", 0.5, 0.5, 0.1302], ["In", "2h", 0.5, 0.5, 0.3895]], "relaxed_in": "r²SCAN", "starting_structure": "a calculated one from the Alexandria database"}, "values": {"filled_shells": {"Y 4d": {"electrons_per_atom": 2.1, "centre_eV": -2.03, "lower_mark_eV": -5.7, "upper_mark_eV": -0.3}, "Sc 3d": {"electrons_per_atom": 1.9, "centre_eV": -1.74, "lower_mark_eV": -5.2, "upper_mark_eV": -0.3}, "In 5s": {"electrons_per_atom": 1.2, "centre_eV": -6.01, "lower_mark_eV": -7.6, "upper_mark_eV": -3.2}, "In 5p": {"electrons_per_atom": 2.3, "centre_eV": -2.42, "lower_mark_eV": -5.7, "upper_mark_eV": -0.8}}, "states_at_the_fermi_level_per_eV_per_atom": 0.51, "mean_states_per_eV_per_atom_in_ranges_from_the_fermi_level": {"−1.5 to 0 eV": 0.54, "−0.3 to 0 eV": 0.48, "0 to 0.3 eV": 0.51, "0 to 1.5 eV": 1.06}, "shares_at_the_fermi_level_percent": {"Y 4d": 51, "Sc 3d": 20, "In 5p": 16, "In 5s": 5, "the rest": 7}, "states_at_the_fermi_level_per_eV_per_atom_of_its_element": {"Y 4d": 0.69, "Sc 3d": 0.8, "In 5s": 0.053, "In 5p": 0.17}}, "ground_state": {"method": "r²SCAN", "program": "our DFT code", "energy_above_hull_meV_per_atom": 27, "magnetic_order": "none"}, "notes_on_the_results": {"notes": ["Within 1.5 eV of the Fermi level the density of states, per eV and atom and averaged over about 0.1 eV, is highest (1.66) at +0.70 eV. Within 1.5 eV of the Fermi level it is lowest (0.48) at −0.15 eV.", "The remaining notes are on the crystal's structure and ground state.", "Started from a learned potential's guess instead, DFT relaxes the crystal into another form, with space group P4/mmm and 25.28 Å³ per atom, which is 8 meV per atom lower."]}, "run_times": {"this_property": ["Our DFT code, r²SCAN single point with density of states (8 atoms, 300 k-points, 1,620-point k-mesh for the density of states): 15 s on 16 vCPUs (AMD EPYC)."]}}